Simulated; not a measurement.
{"formula": "C12H11Br2HgN3O2", "space_group": "P-1", "property": "relaxed structure and formation energy", "method": {"name": "r²SCAN+rVV10", "program": "dft", "known_error": "On molecular and organic crystals with hydrogen in our tests, none with a Hubbard U, it put 14 formation energies 0.1 eV per atom below their measured enthalpies, and made volumes 5% too small, on average. Its competing phases and elements may have used any of our builds. Put on one zero, their energies agreed within 0.13 meV per atom in nine of ten, but about one magnetic run in fifty ended in another state."}, "notes": ["The values with spin–orbit coupling rest on a further run, with no atom moved. All the others leave it out.", "The hull is built from a list of measured and predicted phases of these elements, in the same method. Most of those were relaxed by a learned potential and then loosely by DFT, which in a few left the potential's cell as it was.", "The formation energy leaves out zero-point energy, which matters with so much hydrogen, and in our tests those of compounds rich in N–H bonds lay 0.06 to 0.19 eV per atom below their measured enthalpies.", "The cohesive energy is relative to free atoms, and not to free molecules.", "An organic compound can lie far above the hull and still keep, since its bonds change only over high barriers.", "The groups are judged by their atoms' distances, and leave out bonds to metals.", "A label such as C1 counts that element's sites, in the structure's order.", "Our list of phases has no other structure of this formula, so none was compared."], "caution": "Some of these results are doubtful; see the notes after them.", "values": {"formation_energy_eV_per_atom": -0.17, "energy_above_hull_meV_per_atom": 263, "cohesive_energy_eV_per_atom": 4.75, "band_gap_eV": 1.95, "gap_is_direct": false, "least_direct_gap_eV": 1.99, "density_g_per_cm3": 2.75, "volume_Å3_per_atom": 11.5, "magnetic_order": "none", "formation_energy_with_spin_orbit_eV_per_atom": -0.17, "band_gap_with_spin_orbit_eV": 1.95, "least_direct_gap_with_spin_orbit_eV": 1.99, "covalent_groups_of_non_metals_per_formula_unit": {"C12H11N3O2": 1}, "dimensions_of_bonding": 0, "is_polar": false, "nearest_neighbours_Å": {"N–H": 1.01, "C–H": 1.08, "C–O": 1.22, "C–N": 1.33, "Hg–N": 2.45, "Hg–Br": 2.49}, "neighbours": {"Hg": "1 N at 2.45 Å and 4 Br (2 at 2.49 to 2.52 and 2 at 3.05 to 3.19 Å)", "C1, C2 and C5": "1 H at 1.08 Å, 1 N at 1.33 Å and 1 C at 1.39 Å (N–C–C 120 to 122°)", "C3": "3 H at 1.09 Å and 1 O at 1.43 Å", "C4 and C8": "1 N at 1.33 to 1.39 Å and 2 C at 1.39 to 1.50 Å", "C6": "1 O at 1.36 Å and 2 C at 1.39 and 1.41 Å", "C7": "1 O at 1.22 Å, 1 N at 1.35 Å and 1 C at 1.50 Å", "C9, C10, C11 and C12": "1 H at 1.08 to 1.09 Å and 2 C at 1.39 Å (C–C–C 119 to 121°)", "O1": "2 C at 1.36 and 1.43 Å (118° apart)", "O2": "1 C at 1.22 Å", "N1": "2 C at 1.33 Å (117° apart)", "N2": "2 C at 1.33 Å (118° apart) and 1 Hg at 2.45 Å", "N3": "1 H at 1.01 Å and 2 C at 1.35 and 1.39 Å (C–N–C 129°)", "H1, H2, H3, H4, H6, H7, H8, H9, H10 and H11": "1 C at 1.08 to 1.09 Å", "H5": "1 N at 1.01 Å, with 1 O to the side at 2.11 Å (N–H···O 106°)", "Br1 and Br2": "2 Hg (1 at 2.49 to 2.52 and 1 at 3.05 to 3.19 Å) (85 to 91° apart)"}, "shortest_distances_of_other_pairs_Å": {"Hg–C": 3.29, "Hg–Hg": 3.87}, "lowest_mixture_of_other_formulas": [{"formula": "NH4Br", "space_group": "P-43m", "share_of_atoms": 0.387, "formation_energy_eV_per_atom": -0.6, "structure_is_from": "the Materials Project"}, {"formula": "C", "share_of_atoms": 0.355}, {"formula": "NH4HCO3", "space_group": "Pccn", "share_of_atoms": 0.161, "formation_energy_eV_per_atom": -0.965, "structure_is_from": "the Materials Project"}, {"formula": "C3H3O3N3", "space_group": "C2/c", "share_of_atoms": 0.065, "formation_energy_eV_per_atom": -0.711, "structure_is_from": "the Materials Project"}, {"formula": "Hg", "share_of_atoms": 0.032}], "energy_above_that_mixture_meV_per_atom": 263}, "structure": {"cell": {"a": 7.807, "b": 8.124, "c": 12.976, "alpha": 97.08, "beta": 96.88, "gamma": 117.06}, "sites": [["Hg", "2i", 0.2426, 0.4981, 0.4841], ["C", "2i", 0.0069, 0.0791, 0.3275], ["C", "2i", 0.0257, 0.0682, 0.7528], ["C", "2i", 0.1118, 0.4971, 0.8769], ["C", "2i", 0.1724, 0.1419, 0.1582], ["C", "2i", 0.2016, 0.2909, 0.2362], ["C", "2i", 0.2781, 0.8224, 0.8675], ["C", "2i", 0.2744, 0.1841, 0.0665], ["C", "2i", 0.3342, 0.0094, 0.9168], ["C", "2i", 0.3457, 0.788, 0.7773], ["C", "2i", 0.4609, 0.16, 0.8758], ["C", "2i", 0.4707, 0.9395, 0.7362], ["C", "2i", 0.4711, 0.8767, 0.2143], ["O", "2i", 0.1568, 0.6875, 0.9151], ["O", "2i", 0.3636, 0.3459, 0.0526], ["N", "2i", 0.0604, 0.9625, 0.1642], ["N", "2i", 0.1218, 0.2578, 0.3216], ["N", "2i", 0.2564, 0.0269, 0.006], ["H", "2i", 0.0176, 0.4136, 0.9264], ["H", "2i", 0.0592, 0.9468, 0.6034], ["H", "2i", 0.0333, 0.449, 0.7943], ["H", "2i", 0.1214, 0.2127, 0.7479], ["H", "2i", 0.1766, 0.9052, 0.0304], ["H", "2i", 0.2462, 0.4843, 0.8853], ["H", "2i", 0.294, 0.4355, 0.2301], ["H", "2i", 0.3034, 0.6446, 0.7398], ["H", "2i", 0.3709, 0.7603, 0.2459], ["H", "2i", 0.4766, 0.0866, 0.3345], ["H", "2i", 0.5046, 0.3031, 0.9142], ["Br", "2i", 0.1595, 0.7485, 0.4434], ["Br", "2i", 0.3706, 0.3274, 0.5936]], "relaxed_in": "r²SCAN+rVV10", "before_relaxation": {"source": "a measured one from the Crystallography Open Database", "space_group": "P-1", "cell": {"a": 7.916, "b": 8.114, "c": 13.443, "alpha": 98.17, "beta": 94.16, "gamma": 115.39}, "sites": [["Hg", "2i", 0.2437, 0.4927, 0.4826], ["C", "2i", 0.017, 0.0811, 0.331], ["C", "2i", 0.018, 0.0616, 0.7482], ["C", "2i", 0.116, 0.513, 0.8737], ["C", "2i", 0.1785, 0.1438, 0.165], ["C", "2i", 0.2151, 0.2899, 0.2431], ["C", "2i", 0.2757, 0.834, 0.868], ["C", "2i", 0.2774, 0.184, 0.072], ["C", "2i", 0.3326, 0.0174, 0.9194], ["C", "2i", 0.344, 0.807, 0.7758], ["C", "2i", 0.4555, 0.1689, 0.8818], ["C", "2i", 0.466, 0.957, 0.7408], ["C", "2i", 0.483, 0.865, 0.2099], ["O", "2i", 0.1543, 0.6981, 0.9111], ["O", "2i", 0.369, 0.3462, 0.0624], ["N", "2i", 0.0631, 0.9682, 0.1685], ["N", "2i", 0.1359, 0.2542, 0.3277], ["N", "2i", 0.2543, 0.032, 0.0087], ["H", "2i", 0.0271, 0.4322, 0.9107], ["H", "2i", 0.0444, 0.9441, 0.6125], ["H", "2i", 0.0647, 0.4795, 0.8029], ["H", "2i", 0.1, 0.1824, 0.7436], ["H", "2i", 0.1814, 0.9283, 0.0247], ["H", "2i", 0.2316, 0.5003, 0.882], ["H", "2i", 0.2932, 0.4113, 0.2374], ["H", "2i", 0.3058, 0.6872, 0.7393], ["H", "2i", 0.4058, 0.7659, 0.2381], ["H", "2i", 0.4842, 0.0621, 0.318], ["H", "2i", 0.4955, 0.2897, 0.917], ["Br", "2i", 0.161, 0.7376, 0.443], ["Br", "2i", 0.3654, 0.3358, 0.5925]]}}, "measured": ["Measured at 298 K: a = 7.916 Å, b = 8.114 Å, c = 13.443 Å, α = 98.17°, β = 94.16° and γ = 115.39° (Khavasi et al., CrystEngComm, 2012; COD 7214773). The relaxed volume is 6.6% smaller. In the measured cell, the relaxed fractional coordinates put every atom but H within 0.17 Å of its measured place, and every H within 0.34 Å. A measured place of H is often rough, above all where it was found with X-rays, which hardly see H and put it too near the atom that it is bonded to."], "notes_on_the_results": {"notes": ["DFT reaches this structure both by itself and after a learned potential has taken the relaxation's first steps. No distortion of lower symmetry was looked for, except any that an order of spins or orbitals brings, so the crystal may be unstable against one.", "Its volume ends 7% smaller than in the measured structure from which it began. The calculation leaves out thermal and zero-point expansion.", "Through its 1 N and 4 Br, Hg shares edges with 2 Hg. That count leaves out C and O.", "The strongest bonds, judged by their lengths, form separate Hg₂C₂₄O₄N₆H₂₂Br₄ groups, and the shortest contact between those is H–H at 2.35 Å. Between atoms other than H it is O–O at 3.06 Å.", "The formation energy is relative to solid Hg, graphite, O₂ molecules, N₂ molecules, H₂ molecules and solid Br₂.", "No moments survive from a start with parallel spins.", "The band gap is indirect, from a point near k = (0.31, 0.08, 0.19) to the zone-boundary point k = (0, 0.5, −0.5). The least direct gap lies at the zone-boundary point k = (0, 0.5, −0.5). Here k is in the reciprocal axes of the conventional cell.", "In our tests on crystals of molecules, so narrow a gap in r²SCAN+rVV10 was typically 25 to 40% narrower than HSE06's, which may itself be too narrow."]}, "run_times": {"relaxation_and_ground_state": ["The learned potential PET-MAD, first guess at the structure, which DFT may not use (62 atoms): 30 s on 4 vCPUs (Intel Xeon).", "r²SCAN+rVV10 single point, 3 runs (62 atoms): from 12 s (12 k-points) to 26 s (18 k-points, spin-polarised) on 16 vCPUs (Intel Xeon), summing to 62 s.", "r²SCAN+rVV10 relaxation, 4 runs (62 atoms): from 12 s (18 k-points, 2 steps) to 49 s (18 k-points, 15 steps) on 16 vCPUs, summing to 1.9 min.", "r²SCAN+rVV10 single point with band energies, 3 runs (62 atoms, 18 k-points): from 14 s (bands at 38 k-points) to 66 s (bands at 96 k-points) on 16 vCPUs, summing to 94 s.", "r²SCAN+rVV10+SOC single point with band energies (62 atoms, 12 k-points, bands at 14 k-points): 25 s on 16 vCPUs (AMD EPYC).", "Together these used 81 vCPU-minutes."]}}